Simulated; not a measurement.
{"material": "amorphous B₃₇Al₂₉Si₂₅Ti₉ oxide", "family": "silicate glasses and oxynitrides", "design": {"base": "B", "second": "Ti", "second_percent": 9, "third": "Si", "third_percent": 25, "fourth": "Al", "fourth_percent": 29, "nitrogen": 0}, "nominal_atomic_percent": {"Al": 10.86, "B": 13.86, "O": 62.55, "Si": 9.36, "Ti": 3.37}, "method": "One cell of this glass, which learned potentials quenched from the melt and DFT then relaxed. One cell's values scatter about the glass's. Springs kept the hot anions from pairing. So fast a quench leaves more disorder than a real glass has, and the composition may really crystallise or unmix. VASP then calculated the cells in r²SCAN+rVV10 at one k-point, without spin. A cell counts as relaxed if no force is over 0.15 eV/Å. A learned potential proposes how the ions follow a strain or a field, and directions in which it slides are pinned. That can leave one cell's modulus a fifth too high. The moduli are Voigt's averages, an upper bound. Neighbours are counted within 1.32 times the cation's usual distance to its three nearest anions, and their means are over the cations. The mean bond length averages each kind of bond's median. The formation energy is from the elements' crystals and molecules, whose runs had their own cutoff and k-meshes, with no correction. The electrons' responses are plain r²SCAN's. The spectrum is of independent electrons on a finer mesh, with the empty bands raised by HSE06's shift. Tauc's line is fitted where α is 30,000 to 100,000 per cm, and no gap is given where it ends well below the cells' lowest transitions. The index is at 633 nm, from ε∞ in a finite field, with that spectrum's dispersion.", "check_against_measurements": {"summary": "Against measurements on dense films and bulk glasses of oxides and oxynitrides, this method's mean error, and its root-mean-square error in a change, were: density 1% low and 5% (45 cases); Young's modulus 18% low and 21% (29 cases); index 1% high and 3% (34 cases); dielectric constant κ 3% low and 37% (76 cases); Tauc gap 13% low and 23% (31 cases, and 1 with no value). Over amorphous materials of all sorts, they were 1% high and 2% for 50 bond lengths, and 1% high and 13% for 53 coordination numbers. No formation energy or thermal conductivity was compared.", "properties": {"density": {"bar": "met", "least_change_taken_as_resolved": "12%"}, "Young's modulus": {"bar": "missed, with an error in a change of 21% (23% among films), against a bar of 11% and 64% for predicting no change", "least_change_taken_as_resolved": "26%"}, "refractive index": {"bar": "missed, with an error in a change of 4.1% among films, against a bar of 3.5% and 19% for predicting no change", "least_change_taken_as_resolved": "7%"}, "dielectric constant κ": {"bar": "missed, with an error in a change of 37% (45% among films), against a bar of 15% and 90% for predicting no change", "least_change_taken_as_resolved": "57%"}, "Tauc gap": {"bar": "missed, with an error in a change of 23%, against a bar of 9% and 39% for predicting no change", "least_change_taken_as_resolved": "26%"}, "mean bond length": {"bar": "missed, with an error in a change of 2.7% among films, against a bar of 2% and 22% for predicting no change", "least_change_taken_as_resolved": "4%"}, "mean coordination number": {"bar": "missed, with an error in a change of 13% (15% among films), against a bar of 10% and 69% for predicting no change", "least_change_taken_as_resolved": "17%"}}}, "atoms_in_the_cell": {"Al": 10, "B": 14, "O": 62, "Si": 9, "Ti": 4}, "density_g_per_cm3": 2.409, "youngs_modulus_gpa": 63.676, "mean_coordination": 3.784, "mean_bond_length_angstrom": 1.616, "formation_energy_ev_per_atom": -2.876, "bulk_modulus_gpa": 43.005, "shear_modulus_gpa": 25.405, "failures": [], "structure_from_the_learned_potential": {"cubic_cell_side_angstrom": 10.871, "positions_angstrom": {"Al": [[9.836, 3.503, 7.031], [7.372, 0.715, 0.494], [2.406, 2.556, 3.348], [6.965, 2.209, 7.191], [0.898, 3.971, 9.173], [3.014, 0.387, 9.841], [0.449, 7.213, 9.351], [1.791, 3.832, 5.856], [4.609, 9.465, 0.794], [1.697, 7.31, 6.461]], "B": [[1.755, 9.168, 0.363], [10.319, 10.146, 6.84], [10.769, 5.944, 6.828], [8.45, 2.348, 4.722], [1.11, 10.264, 2.509], [5.413, 7.348, 10.019], [8.337, 0.204, 3.238], [6.184, 9.016, 6.904], [2.3, 9.02, 4.469], [6.732, 5.391, 10.274], [7.184, 8.872, 0.286], [2.119, 2.541, 0.552], [5.47, 0.046, 8.236], [0.741, 10.036, 8.978]], "O": [[8.375, 3.216, 3.595], [1.806, 7.877, 0.896], [4.074, 7.129, 9.947], [1.013, 10.127, 1.148], [1.243, 5.508, 2.134], [1.029, 5.659, 5.987], [0.733, 3.493, 7.425], [1.867, 3.059, 10.233], [5.8, 3.388, 7.58], [6.411, 6.54, 9.588], [3.818, 1.581, 2.954], [6.035, 4.405, 3.1], [5.702, 7.24, 4.134], [8.249, 5.762, 2.788], [5.795, 8.552, 10.648], [0.18, 7.138, 7.549], [10.127, 3.749, 9.693], [1.018, 8.913, 9.802], [6.725, 9.72, 5.833], [1.393, 8.594, 5.376], [0.444, 0.374, 3.188], [3.17, 1.504, 0.416], [7.611, 8.078, 1.262], [4.623, 8.628, 2.24], [8.172, 7.623, 4.8], [5.363, 9.594, 7.81], [1.445, 2.302, 4.834], [4.443, 0.544, 8.975], [1.66, 2.761, 1.778], [7.887, 0.7, 2.122], [8.048, 2.046, 10.512], [0.205, 0.231, 6.237], [2.554, 4.231, 4.02], [10.372, 6.733, 10.703], [9.679, 5.246, 6.989], [5.398, 2.769, 1.136], [4.941, 5.541, 6.265], [5.378, 0.24, 0.987], [6.509, 7.699, 7.016], [9.769, 2.68, 5.484], [10.581, 9.775, 8.125], [8.226, 9.732, 3.621], [3.994, 4.891, 8.626], [6.587, 0.734, 7.977], [3.192, 6.722, 3.459], [3.787, 4.757, 1.775], [8.954, 0.978, 4.214], [3.648, 8.841, 4.731], [3.077, 9.746, 10.856], [1.98, 9.481, 3.222], [7.673, 4.572, 9.807], [3.316, 3.511, 6.538], [9.303, 9.545, 6.189], [7.648, 10.014, 10.679], [6.073, 5.231, 0.59], [8.517, 2.806, 8.009], [2.933, 7.231, 7.629], [7.439, 5.078, 5.216], [10.139, 7.771, 2.582], [7.371, 2.184, 5.536], [1.466, 0.271, 9.078], [1.646, 5.781, 9.343]], "Si": [[2.688, 5.34, 2.832], [4.461, 1.51, 1.497], [4.551, 4.258, 7.202], [7.554, 4.577, 3.683], [3.207, 6.247, 8.867], [8.598, 3.257, 9.632], [8.107, 9.192, 5.192], [4.333, 7.88, 3.6], [5.342, 4.31, 1.667]], "Ti": [[0.366, 6.911, 1.401], [8.396, 7.549, 2.876], [6.356, 6.463, 5.661], [10.823, 1.199, 4.762]]}}, "structure_relaxed_by_dft": {"cubic_cell_side_angstrom": 10.859, "positions_angstrom": {"Al": [[9.821, 3.489, 7.042], [7.32, 0.729, 0.504], [2.42, 2.561, 3.373], [6.957, 2.192, 7.197], [0.897, 3.984, 9.18], [3.026, 0.395, 9.835], [0.43, 7.214, 9.328], [1.784, 3.831, 5.86], [4.601, 9.466, 0.805], [1.693, 7.287, 6.428]], "B": [[1.74, 9.155, 0.351], [10.306, 10.109, 6.811], [10.743, 5.927, 6.805], [8.424, 2.346, 4.729], [1.071, 10.28, 2.478], [5.397, 7.358, 10.008], [8.283, 0.201, 3.244], [6.192, 8.967, 6.911], [2.277, 9.041, 4.449], [6.739, 5.406, 10.242], [7.181, 8.871, 0.29], [2.12, 2.555, 0.575], [5.49, 0.016, 8.242], [0.754, 10.033, 8.96]], "O": [[8.392, 3.202, 3.582], [1.795, 7.861, 0.903], [4.055, 7.132, 9.938], [0.977, 10.111, 1.121], [1.253, 5.495, 2.15], [1.026, 5.634, 5.968], [0.728, 3.503, 7.435], [1.872, 3.104, 10.257], [5.782, 3.35, 7.62], [6.392, 6.554, 9.565], [3.828, 1.59, 2.966], [6.069, 4.427, 3.083], [5.692, 7.244, 4.164], [8.312, 5.746, 2.755], [5.786, 8.549, 10.659], [0.18, 7.118, 7.53], [10.116, 3.737, 9.689], [1.039, 8.898, 9.776], [6.707, 9.672, 5.822], [1.37, 8.554, 5.331], [0.374, 0.406, 3.135], [3.172, 1.512, 0.42], [7.632, 8.065, 1.249], [4.623, 8.627, 2.248], [8.19, 7.588, 4.765], [5.38, 9.539, 7.836], [1.415, 2.325, 4.828], [4.472, 0.523, 8.99], [1.67, 2.756, 1.809], [7.802, 0.709, 2.144], [8.007, 2.067, 10.525], [0.205, 0.182, 6.164], [2.594, 4.233, 4.033], [10.349, 6.728, 10.683], [9.651, 5.228, 6.96], [5.394, 2.781, 1.137], [4.947, 5.486, 6.245], [5.374, 0.251, 0.98], [6.53, 7.648, 7.012], [9.738, 2.662, 5.501], [10.578, 9.769, 8.107], [8.202, 9.705, 3.608], [3.982, 4.888, 8.616], [6.61, 0.697, 7.957], [3.183, 6.736, 3.479], [3.806, 4.785, 1.777], [8.9, 0.955, 4.24], [3.633, 8.877, 4.721], [3.072, 9.745, 10.858], [1.963, 9.546, 3.217], [7.678, 4.593, 9.755], [3.302, 3.479, 6.549], [9.274, 9.5, 6.195], [7.634, 10.024, 10.68], [6.098, 5.232, 0.577], [8.501, 2.791, 8.009], [2.935, 7.211, 7.592], [7.479, 5.072, 5.193], [10.176, 7.802, 2.58], [7.329, 2.217, 5.532], [1.473, 0.286, 9.078], [1.633, 5.786, 9.329]], "Si": [[2.702, 5.346, 2.844], [4.461, 1.521, 1.503], [4.544, 4.226, 7.208], [7.592, 4.579, 3.657], [3.198, 6.249, 8.852], [8.579, 3.259, 9.628], [8.094, 9.152, 5.178], [4.328, 7.893, 3.619], [5.357, 4.328, 1.656]], "Ti": [[0.367, 6.885, 1.394], [8.436, 7.541, 2.849], [6.36, 6.422, 5.657], [10.792, 1.202, 4.73]]}}, "run_times": ["melt and quench on the learned potential PET-MAD-S 1.6 (with VASP's single points, to correct its pressure), 6 runs (96 to 101 atoms): 5,959 to 6,636 s each on 4 vCPUs (AMD EPYC).", "r²SCAN+rVV10 relaxation in VASP, 6 runs (96 to 101 atoms): 359 to 1,211 s each on 16 vCPUs (AMD EPYC, Intel Xeon).", "r²SCAN response to a field in VASP, 4 runs (96 to 99 atoms): 1,231 to 1,974 s each on 16 vCPUs (AMD EPYC, Intel Xeon).", "r²SCAN response to a field in VASP (again, by damped steps, as the Born charges had missed their sum rule), 3 runs (96 to 99 atoms): 1,518 to 2,927 s each on 16 vCPUs (AMD EPYC, Intel Xeon).", "r²SCAN+rVV10 force constants in VASP, 4 runs (96 to 99 atoms): 507 to 674 s each on 16 vCPUs (AMD EPYC, Intel Xeon).", "r²SCAN+rVV10 elastic constants in VASP, 6 runs (96 to 101 atoms): 1,094 to 1,800 s each on 16 vCPUs (AMD EPYC).", "HSE06 levels in VASP, 4 runs (96 to 99 atoms): 103 to 158 s each on 16 vCPUs (AMD EPYC).", "r²SCAN optical spectrum in VASP, 4 runs (96 to 99 atoms): 501 to 786 s each on 16 vCPUs (AMD EPYC, Intel Xeon)."]}